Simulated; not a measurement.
{"formula": "SiSeS", "space_group": "C2/m", "property": "spin–orbit splittings at the band edges", "method": {"name": "r²SCAN with spin–orbit coupling", "program": "dft", "known_error": "In our tests on 11 semiconductors with no atom heavier than tellurium, r²SCAN's split-off energies were typically 5% under the measured ones (in Carrier and Wei, arXiv:cond-mat/0403409), while its gaps are usually too narrow, and its spin splittings have had only one test against measurement (Sakano et al., arXiv:1205.3005)."}, "notes": ["The bands, and so the gap, were made self-consistent with spin–orbit coupling, with no atom moved.", "The crystal has an inversion, which with time reversal keeps every level twofold, so no band's spins are split.", "Coordinates of k are in the reciprocal axes of the conventional cell.", "The remaining notes are on the crystal's structure and ground state.", "The gap in r²SCAN+rVV10 is typically 20 to 30% too narrow, by our tests."], "structure": {"cell": {"a": 11.302, "b": 5.684, "c": 5.684, "beta": 120.36}, "sites": [["Si", "4g", 0, 0.2438, 0], ["Se", "4i", 0.3733, 0, 0.6543], ["S", "4i", 0.1136, 0, 0.9043]], "relaxed_in": "r²SCAN+rVV10", "starting_structure": "a calculated one from the Open Quantum Materials Database"}, "values": {"r²SCAN_gap_without_the_coupling_eV": 2.52, "r²SCAN_gap_with_the_coupling_eV": 2.52, "valence_top_at": "near k = (0.45, 0, −0.57)", "conduction_bottom_at": "near k = (1, 0.11, 0)", "valence_spin_splitting_meV": 0, "valence_spin_splitting_coefficient_α_eV_Å": 0, "conduction_spin_splitting_meV": 0, "conduction_spin_splitting_coefficient_α_eV_Å": 0}, "ground_state": {"method": "r²SCAN+rVV10", "program": "dft", "energy_above_hull_meV_per_atom": 15, "magnetic_order": "none"}, "notes_on_the_results": {"notes": ["Without the coupling, neither edge is a threefold level that lies clear of the other bands, so no split-off energy is given."]}, "run_times": {"this_property": ["r²SCAN single point, 2 runs (6 atoms): 4 s (60 k-points) and 6 s (245 k-points) on 4 vCPUs.", "r²SCAN single point with band energies, 3 runs (6 atoms, 60 k-points): from 3 s (bands at 15 k-points) to 6 s (bands at 118 k-points) on 4 vCPUs (AMD EPYC), summing to 12 s.", "r²SCAN+SOC single point with band energies (6 atoms, 60 k-points, with a search for the band edges): 42 s on 16 vCPUs (AMD EPYC).", "Together these used 13 vCPU-minutes."]}}